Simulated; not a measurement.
{"formula": "Y5BS4", "space_group": "I4/m", "property": "orbital make-up of the electronic states", "method": {"name": "r²SCAN, with Löwdin's projections of the states", "program": "our DFT code", "known_error": "In our tests on 61 crystals, our DFT code and VASP agreed within 0.05 eV on a centre and 1 point on a share nine times in ten, but another choice of orbitals often changes a share by 10 to 60% of itself, and typically moves a centre by 0.1 eV, or by 0.3 for an early metal's d and 0.7 for a metal's p."}, "notes": ["Our DFT code projects the states on free atoms' orbitals, made orthogonal by Löwdin's method, and our own script averages over energy, so counts and shares are approximate.", "A shell's centre is the mean energy of the middle 80% of its filled states, over all its element's atoms, and its marks are the means around their 10% and 90% points. Its count includes its share of the bonds, so a formally empty shell has one too.", "Energies are from the Fermi level, and states are counted down to −17 eV. A shell may have gaps between its marks, so its centre is a mean and needn't be a level. Weight in a distant band can pull a mark far out, and the centre too.", "Densities of states are of both spins, and are converged to about 5%, except beside narrow peaks and in dips. Those at the Fermi level are averaged over about 0.1 eV, so beside a steep edge they take in its tail.", "The rest of the states lies in shells that aren't named, such as most elements' outer s, or in no orbital, as between the atoms. Most metals' empty p shells aren't projected on, so their neighbours' counts and shares take in part of that weight.", "The d shell of Y is wide enough to take in part of the neighbours' states, so its weight in the filled states and at the Fermi level can be too high."], "values": {"filled_shells": {"Y 4d": {"electrons_per_atom": 2.0, "centre_eV": null, "lower_mark_eV": null, "upper_mark_eV": -0.6}, "B 2p": {"electrons_per_atom": 2.7, "centre_eV": -1.44, "lower_mark_eV": -2.1, "upper_mark_eV": -0.9}, "S 3p": {"electrons_per_atom": 4.7, "centre_eV": -5.19, "lower_mark_eV": -6.3, "upper_mark_eV": -4.3}}, "states_at_the_fermi_level_per_eV_per_atom": 0.27, "mean_states_per_eV_per_atom_in_ranges_from_the_fermi_level": {"−1.5 to 0 eV": 0.34, "−0.3 to 0 eV": 0.25, "0 to 0.3 eV": 0.33, "0 to 1.5 eV": 0.42}, "shares_at_the_fermi_level_percent": {"Y 4d": 79, "S 3p": 8, "B 2p": 7, "the rest": 6}, "states_at_the_fermi_level_per_eV_per_atom_of_its_element": {"Y 4d": 0.43, "B 2p": 0.18, "S 3p": 0.052}}, "structure": {"cell": {"a": 8.731, "c": 5.502}, "sites": [["Y", "2a", 0, 0, 0], ["Y", "8h", 0.2199, 0.4066, 0], ["B", "2b", 0, 0, 0.5], ["S", "8h", 0.0955, 0.6972, 0]], "relaxed_in": "r²SCAN", "starting_structure": "a calculated one from the Alexandria database"}, "ground_state": {"method": "r²SCAN", "program": "our DFT code", "energy_above_hull_meV_per_atom": 5, "magnetic_order": "none"}, "notes_on_the_results": {"notes": ["Part of Y 4d lies far down, among the s bands, which pull its lower mark down to −10.2 eV, and can pull its centre too, which comes out at −3.67 eV, so neither is given as a value.", "Within 1.5 eV of the Fermi level the density of states, per eV and atom and averaged over about 0.1 eV, is highest (1.14) at the lower end of that range. Within 1.5 eV of the Fermi level it is lowest (0.15) at −0.80 eV."]}, "run_times": {"this_property": ["Our DFT code, r²SCAN single point with density of states (10 atoms, 8×8×8 k-mesh, 14×14×14 k-mesh for the density of states): 30 s on 16 vCPUs (AMD EPYC)."]}}